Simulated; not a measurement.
{"formula": "CaBiCuS3", "space_group": "P2_1/m", "property": "Seebeck coefficient against doping and temperature", "of": {"carriers": "holes"}, "method": {"name": "Boltzmann equation at a constant relaxation time, on HSE06's bands with spin–orbit coupling, as our own script fitted them to its levels and r²SCAN's", "program": "The DFT code and BoltzTraP2 26.3.1", "known_error": "In our tests on 16 doped crystals with gaps under 1 eV in r²SCAN, it missed 66 measured coefficients by 20 μV/K in the median, and nine in ten by under 70. Our checks add no k-points between the lines that a note describes, so a value can occasionally be off by several times what they show, above all where many bands cross near an edge, as in a supercell."}, "notes": ["Each mass is that of one parabolic band with as many holes and the same conductivity or Seebeck coefficient. Those are of the holes alone, and count the undoped crystal's own among them.", "While one sign of carrier conducts, the coefficient depends on how the relaxation time changes with energy, and not on its length. The second set of values has scattering in proportion to the density of states, which in doped crystals missed measurements by more, nearly always falling short, and sometimes had the wrong sign.", "The highest power factor is sought among the dopings of 10¹⁷ to 10²¹ per cm³ that give the coefficient the carriers' own sign, and leave the Fermi level within 0.5 eV of the gap.", "Doping only moves the Fermi level in the static crystal's bands, which is crude at 10²¹ per cm³. Phonon drag and polarons are left out, and whether the crystal can be so doped or so heated isn't calculated.", "The remaining notes are on the crystal's structure and ground state.", "r²SCAN puts Cu's and Ag's filled d levels too high, so such a compound's gap is typically 0.6 to 1.1 eV too narrow, and can close.", "With spin–orbit coupling a gap in r²SCAN is usually too narrow, so it needn't be nearer the real one than the gap without."], "caution": "Some of these results are doubtful; see the notes after them.", "values": {"net_doping_per_cm3": [1e+18, 1e+19, 1e+20, 1e+21], "seebeck_coefficient_microvolt_per_K": {"300 K": [646, 448, 246, 24], "600 K": [674, 476, 275, 63], "900 K": [645, 499, 300, 101]}, "seebeck_coefficient_with_scattering_by_density_of_states_microvolt_per_K": {"300 K": [682, 484, 282, 32], "600 K": [691, 492, 290, 49], "900 K": [589, 496, 296, 72]}, "seebeck_coefficient_by_axis_microvolt_per_K": {"best conducting": {"300 K": [646, 448, 246, 23], "600 K": [673, 474, 274, 58], "900 K": [655, 496, 297, 94]}, "second": {"300 K": [null, null, null, null], "600 K": [null, null, null, null], "900 K": [null, null, null, 274]}, "third": {"300 K": [null, null, null, null], "600 K": [null, null, null, null], "900 K": [null, null, null, null]}}, "conductivity_over_relaxation_time_1e18_per_ohm_m_s": {"300 K": [0.022, 0.22, 2.2, 19], "600 K": [0.02, 0.2, 2.0, 16], "900 K": [0.018, 0.17, 1.7, 14]}, "conductivity_over_relaxation_time_by_axis_1e18_per_ohm_m_s": {"best conducting": {"300 K": [0.066, 0.66, 6.6, 56], "600 K": [0.06, 0.6, 5.9, 47], "900 K": [0.053, 0.51, 5.0, 39]}, "second": {"300 K": [null, null, null, null], "600 K": [null, null, null, null], "900 K": [null, null, null, 0.95]}, "third": {"300 K": [null, null, null, null], "600 K": [null, null, null, null], "900 K": [null, null, null, null]}}, "undoped_seebeck_coefficient_microvolt_per_K": {"600 K": -275, "900 K": -151}, "undoped_seebeck_coefficient_with_scattering_by_density_of_states_microvolt_per_K": {"600 K": -692, "900 K": -383}, "undoped_seebeck_coefficient_by_axis_microvolt_per_K": {"best conducting": {"600 K": -91, "900 K": -24}, "second": {"600 K": -1105, "900 K": -758}, "third": {"600 K": -947, "900 K": -526}}, "undoped_conductivity_over_relaxation_time_1e18_per_ohm_m_s": {"600 K": 9.3e-05, "900 K": 0.0065}, "undoped_conductivity_over_relaxation_time_by_axis_1e18_per_ohm_m_s": {"best conducting": {"600 K": 0.00023, "900 K": 0.016}, "second": {"600 K": 4.6e-05, "900 K": 0.0031}, "third": {"600 K": 5.3e-06, "900 K": 0.00046}}, "undoped_carriers_of_each_sign_per_cm3": {"600 K": 1700000000000000.0, "900 K": 1.5e+17}, "fermi_level_below_the_valence_band_top_eV": {"300 K": [-0.15, -0.09, -0.03, 0.11], "600 K": [-0.33, -0.21, -0.08, 0.11], "900 K": [-0.51, -0.34, -0.15, 0.08]}, "conductivity_mass_in_electron_masses": {"300 K": [1.3, 1.3, 1.3, 1.5], "600 K": [1.4, 1.4, 1.4, 1.8], "900 K": [1.6, 1.6, 1.7, 2.1]}, "seebeck_mass_in_electron_masses": {"300 K": [3.3, 3.2, 3.1, 0.81], "600 K": [2.0, 2.0, 1.9, 1.1], "900 K": [1.6, 1.6, 1.6, 1.2]}, "highest_power_factor_over_relaxation_time_1e10_W_per_m_K2_s": {"300 K": 15, "600 K": 18, "900 K": 21}, "doping_at_that_power_factor_per_cm3": {"300 K": 2e+20, "600 K": 3e+20, "900 K": 3e+20}, "seebeck_coefficient_at_that_power_factor_microvolt_per_K": {"300 K": 187, "600 K": 192, "900 K": 192}, "gap_of_these_bands_eV": 1.22}, "structure": {"cell": {"a": 8.256, "b": 3.881, "c": 8.512, "beta": 101.06}, "sites": [["Ca", "2e", 0.1717, 0.25, 0.2329], ["Bi", "2e", 0.6644, 0.25, 0.1734], ["Cu", "2e", 0.0818, 0.25, 0.5799], ["S", "2e", 0.099, 0.25, 0.8647], ["S", "2e", 0.5873, 0.25, 0.8367], ["S", "2e", 0.789, 0.25, 0.5041]], "relaxed_in": "r²SCAN", "starting_structure": "a calculated one from the Alexandria database"}, "ground_state": {"method": "r²SCAN", "program": "dft", "energy_above_hull_meV_per_atom": 57, "magnetic_order": "none"}, "notes_on_the_results": {"notes": ["The bands are r²SCAN's, corrected by a fit to HSE06's own levels at 38 k-points. Near the edges the fit misses a point that is left out of it by about 4 meV, on average.", "The bands have a gap of 1.22 eV, against a gap of 0.59 eV in r²SCAN with spin–orbit coupling.", "Within 0.3 eV of their top, the valence bands have maxima at the zone-boundary point k = (0, 0, 0.5) (one valley) and at Γ (one valley, 0.23 eV lower). Here k is in the reciprocal axes of the conventional cell. Valleys with a barrier of under 15 meV between them count as one. Where two bands cross, the interpolation can make the crossing look like a valley.", "The sums count the calculated bands' states within 1.2 eV of the band edges, with BoltzTraP2's limit on the Fermi function's argument (fd._FD_XMAX) set to 60. For the second set, our script finds the mean squared velocity at each energy in bins of 0.005 meV, on up to eight randomly shifted k-meshes.", "BoltzTraP2 interpolated the bands from 557 k-points that symmetry leaves distinct, and misses further points near the edges by about 1 meV. The crystal's lattice planes lie up to 8.4 Å apart, so each k-point near a band edge was put on a line of 12 across the zone, at right angles to those planes. As a check, the sums were repeated with lines of half as many, and with a Fourier series that is smoother from one line to the next, each time with other random shifts. That changes the given tables of Seebeck coefficients and conductivities by 4% or less, with a coefficient's size taken as at least 86 μV/K and at most 500. Any that it changes by over 5%, or doesn't give, is null, as is an axis's coefficient wherever its conductivity is. So is any mass or power factor that rests on one, or itself changes by over 10%, or whose best doping isn't settled. The values along an axis are null wherever it conducts under 2% as well as the best, since the fit's errors of a few meV can exceed the bands' own dispersion along it.", "The undoped crystal's own electrons and holes change the coefficient by 10 μV/K or more up to 10¹⁸ per cm³ at 900 K, and the second set's often at heavier doping and lower temperature too. Those values hang on the gap, and on giving electrons and holes the same relaxation time.", "The undoped values hang on the gap, and the coefficient above all on the assumption that electrons and holes have the same relaxation time. At 600 K they hold only for a perfect crystal, since a real one's defects can outnumber so few carriers. At 300 K so few carriers cross the gap that they aren't given.", "The values without an axis are for grains of all orientations side by side. In so low a symmetry the axes are the conductivity's principal ones, which are found anew at each doping and temperature. It can conduct under 5% as well along the second and along the third as it does at best, so the coefficient there is of little use, and a few carriers of the other sign can set it."]}, "run_times": {"this_property": ["r²SCAN+SOC single point with band energies, 7 runs (12 atoms, 36 k-points): from 11 s (bands at 13 k-points) to 72 s (bands at 107 k-points) on 16 vCPUs, summing to 4.1 min.", "Gaussian-process model of a hybrid's correction to the bands, 3 runs: 1 to 2 s each on 4 vCPUs (AMD EPYC), summing to 5 s.", "HSE06+SOC single point with band energies, 2 runs (12 atoms, 18 k-points, light settings): 2.5 min (bands at 12 k-points) and 6.1 min (bands at 18 k-points) on 16 vCPUs (Intel Xeon).", "r²SCAN+SOC single point with band energies, 2 runs (12 atoms, 36 k-points): 73 s (bands at 108 k-points) and 88 s (bands at 109 k-points) on 16 vCPUs (Intel Xeon).", "BoltzTraP2, band interpolation and Boltzmann transport, 3 runs (12 atoms, 8 bands): from 10 s (557 irreducible k-points) to 14 s (400 irreducible k-points) on 4 vCPUs (AMD EPYC), summing to 36 s.", "BoltzTraP2, band interpolation and search for valleys (12 atoms, 8 bands, 346 irreducible k-points): 3 s on 4 vCPUs (AMD EPYC).", "Together these used 4.1 vCPU-hours."]}}